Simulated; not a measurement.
{"material": "amorphous La₂O₃", "defect": "interstitial Ca", "method": "These results are calculated by density functional theory, in the hybrid HSE06 unless a key names another functional. The film is modelled by 6 periodic cells, with no surface, which were chosen from 9 for a low energy and a wide gap. First the learned potential PET-MAD-S 1.6 quenched them from the melt at about 400 K/ps, with springs to keep hot anions from pairing. r²SCAN then aged each by keeping whichever of over 100 local disturbances lowered it, and r²SCAN+rVV10 relaxed it to zero stress. Plain r²SCAN then relaxed its atoms once more. Each site is a random hollow of a cell. The film only relaxes about the defect, and isn't melted or annealed with it, so an impurity that was there during growth may be bonded otherwise. The search can move the defect by a bond or more, and to another place at each charge. Our plane-wave PAW DFT code relaxed each charge at fixed volume and spin, first in r²SCAN (500 eV) from distorted starts and from the neighbouring charges' structures, and then in HSE06 (450 eV) from the best of those, at Γ. Spin–orbit coupling and zero-point motion are left out. Charged cells have Kumagai and Oba's correction, and vertical levels that of Gake et al., both in our own code, with the film's dielectric constants from perturbation theory in r²SCAN, at Γ in one to three of its cells.", "known_error": "In our tests, mostly on vacancies, H and main-group guests in oxides and nitrides, a site's thermodynamic level in HSE06 moved by 0.05 eV in VASP at the same structures (root mean square), by 0.2 in a cell four times as large, and by 0.2 with 60% more starts, which moved a mean of six sites by 0.1. Most hardly moved, and a few by 1 eV or more. Those starts moved HSE06's vertical levels by 0.4 eV, and formation energies in both HSE06 and r²SCAN by 0.2, apart from two sites in Si₃N₄. Where we compared them, HSE06's gaps of such cells lay from about 1.5 eV under measured ones (SiO₂ and AlN) to about 1 over (Nb₂O₅), so whether a level near an edge is in a real film's gap isn't settled.", "check_against_measurements": "In HSE06, eleven vertical levels in amorphous oxides were 0.9 eV from measured absorption, photoemission and detrapping energies (root mean square), which misses our bar of 0.6, though an absorption also has the attraction that these leave out. The error in a change was 1.2 eV, against 2.1 for predicting none. HSE06's thermodynamic levels in two silicate glasses failed against redox potentials in melts: under 80% of pairs were in order, and changes were worse than predicting none. A melt compensates each charge and these cells don't, and the errors follow the defect's charge, by about 1 eV for each unit.", "definitions": "A level is the Fermi level at which two relaxed charges are equal in energy, whatever barrier lies between them. A vertical level keeps the atoms of its first charge, and has no attraction between electron and hole. Each method's edges are its own highest filled and lowest empty levels of the same cell with nothing added. They can be tail states, and they and the film's own traps can lie on the miscoordinated atoms that a fast quench leaves. U is the level at which a charge gains an electron less that at which it loses one. It is given only at sites where every carrier is on or beside the defect, and the spin on the Ca changes in both steps with no bond between anions made or broken, so its mean needn't be the difference of the mean levels. A carrier counts as spread if under about half of it lies in a sphere of 15 atoms' volume. So small a cell can't hold a shallow, hydrogen-like state. A state with no unpaired electron is spin-restricted. Each method has its own state of each charge, which is the lowest that it found, except that one with a spread carrier has to be 0.7 eV lower to count, and one with a carrier trapped elsewhere 0.5 eV. Charges that weren't tried can be lower, as the film itself can trap further carriers. A bond is any contact within 0.45 Å of the covalent radii's sum that no third atom bridges at over 80°. Formation energies have the Fermi level at the method's own valence edge, and exchange atoms with fcc Ca. They leave out what the glass itself gained, where undoing the defect shows a gain. If the Ca held all the change, its formal valence would be the charge. An atom's spin or share is that in its Voronoi cell.", "charges_tried": ["+2", "+1", "0"], "site": "3 of 6", "place_angstrom": [10.46, 10.17, 11.23], "the_host_cells_atoms_by_number_of_bonds_in_r2scan": {"La": {"5": 4, "6": 26, "7": 11, "8": 1}, "O": {"3": 3, "4": 49, "5": 10, "6": 1}}, "structure_before_relaxing_made_from_the_r2scan_host": {"lattice_angstrom": [[12.016, 0.162, -0.108], [0.164, 12.496, -0.089], [-0.107, -0.09, 12.37]], "positions_angstrom": {"La1": [8.09, 1.04, 2.44], "La2": [10.42, 8.41, 5.29], "La3": [-0.1, 2.39, 2.33], "La4": [3.98, 11.62, 10.92], "La5": [6.99, 3.82, 8.95], "La6": [6.84, 1.63, 11.67], "La7": [10.46, 0.33, 5.22], "La8": [6.87, 6.96, 11.58], "La9": [8.24, 8.17, 2.29], "La10": [6.95, 2.65, 5.37], "La11": [9.88, 7.03, 9.17], "La12": [1.73, 8.96, 7.64], "La13": [0.61, 5.46, 6.5], "La14": [4.09, 5.59, 7.23], "La15": [5.44, 10.59, 2.0], "La16": [4.31, 4.54, 11.42], "La17": [10.5, 10.83, 1.85], "La18": [5.06, 8.24, 4.88], "La19": [2.74, 5.06, 3.24], "La20": [1.53, 2.1, 5.25], "La21": [10.28, 0.56, 11.14], "La22": [1.36, 2.12, 11.33], "La23": [0.82, 9.83, 11.17], "La24": [10.09, 4.97, 3.71], "La25": [1.81, 8.53, 3.94], "La26": [10.39, 3.1, 8.25], "La27": [7.29, 0.26, 8.06], "La28": [10.23, 10.38, 8.37], "La29": [7.69, 10.49, 11.68], "La30": [0.91, -0.04, 8.38], "La31": [6.61, 9.13, 8.41], "La32": [4.17, 1.62, 1.96], "La33": [3.94, 2.12, 8.11], "La34": [3.46, 7.8, 0.71], "La35": [1.84, 11.6, 1.88], "La36": [6.62, 4.45, 1.97], "La37": [7.77, 6.21, 6.21], "La38": [7.89, 10.69, 4.97], "La39": [4.38, 11.75, 5.57], "La40": [9.56, 4.2, 12.11], "La41": [11.58, 7.22, 1.03], "La42": [1.01, 6.06, 10.17], "O43": [9.82, 9.05, 0.65], "O44": [1.26, 7.61, 11.94], "O45": [11.86, 8.51, 9.18], "O46": [8.92, 2.59, 10.29], "O47": [5.72, 7.41, 7.06], "O48": [6.34, 10.86, 6.94], "O49": [0.58, 9.56, 2.28], "O50": [10.22, 6.06, 5.81], "O51": [6.15, 2.35, 3.12], "O52": [3.91, 8.79, 2.81], "O53": [0.32, 0.38, 3.64], "O54": [2.62, 3.73, 6.58], "O55": [11.26, 2.4, 12.38], "O56": [11.62, 11.53, 9.78], "O57": [3.37, 6.47, 4.98], "O58": [8.02, 0.51, 4.67], "O59": [4.53, 4.22, 9.1], "O60": [2.13, 6.62, 8.14], "O61": [2.72, 0.95, 9.76], "O62": [5.93, 1.59, 9.54], "O63": [8.09, 8.43, 10.17], "O64": [5.25, 2.86, 0.33], "O65": [6.81, 4.64, 11.18], "O66": [5.87, 10.48, 10.16], "O67": [5.72, 10.38, 4.26], "O68": [11.59, 5.16, 8.44], "O69": [8.32, 2.35, 7.31], "O70": [7.88, 10.73, 2.4], "O71": [11.08, 4.86, 1.6], "O72": [0.34, 4.13, 4.52], "O73": [11.8, 1.82, 9.55], "O74": [8.12, 6.11, 1.14], "O75": [1.67, 6.81, 2.33], "O76": [3.26, 9.58, 5.79], "O77": [7.74, 4.77, 4.2], "O78": [6.17, 4.46, 6.73], "O79": [0.59, 7.74, 5.82], "O80": [8.89, 12.37, 12.69], "O81": [10.71, 6.13, 11.22], "O82": [5.46, 1.21, 6.56], "O83": [3.86, 12.18, 3.16], "O84": [8.54, 5.4, 8.36], "O85": [1.99, 4.29, 11.29], "O86": [2.57, 0.61, 6.73], "O87": [9.27, 11.73, 6.82], "O88": [14.35, 10.63, 9.37], "O89": [2.57, 0.74, 0.43], "O90": [5.75, -0.14, 0.42], "O91": [3.02, 10.16, 12.54], "O92": [4.43, 5.47, 1.65], "O93": [7.6, 8.12, 4.58], "O94": [12.02, 11.83, 0.25], "O95": [8.65, 11.66, 9.81], "O96": [4.6, 6.82, 11.29], "O97": [10.21, 10.54, 4.2], "O98": [9.96, 2.22, 3.42], "O99": [6.44, 8.77, 0.72], "O100": [10.35, 7.37, 3.17], "O101": [0.09, 10.6, 7.09], "O102": [2.34, 2.74, 2.95], "O103": [8.15, 2.97, 0.99], "O104": [11.69, 1.76, 6.62], "O105": [8.92, 8.48, 7.31], "Ca106": [10.46, 10.17, 11.23]}}, "gap_in_hse06_ev": 4.67, "gap_in_r2scan_ev": 3.67, "levels": [{"charges": "+2/+1", "above_valence_edge_in_hse06_ev": 4.13, "below_conduction_edge_in_hse06_ev": 0.53, "above_valence_edge_in_r2scan_ev": 3.39}, {"charges": "+1/0", "above_valence_edge_in_hse06_ev": 3.91, "below_conduction_edge_in_hse06_ev": 0.76, "above_valence_edge_in_r2scan_ev": 3.27, "notes_on_hse06": ["Here a carrier lies mainly on the film's atoms beyond the defect's first neighbours at charge 0, in a trap that the film has anyway or that the defect made."]}, {"charges": "+2/0", "above_valence_edge_in_hse06_ev": 4.02, "below_conduction_edge_in_hse06_ev": 0.65, "above_valence_edge_in_r2scan_ev": 3.33, "notes_on_hse06": ["Here a carrier lies mainly on the film's atoms beyond the defect's first neighbours at charge 0, in a trap that the film has anyway or that the defect made."]}], "vertical_levels": [{"from_charge": "+1", "to_charge": "+2", "above_valence_edge_in_hse06_ev": 3.06, "below_conduction_edge_in_hse06_ev": 1.61}], "states_in_hse06": [{"charge": "+2", "unpaired_electrons": 0, "lowest_of_the_charges_tried_at_fermi_levels": "below 4.02 eV", "formation_energy_in_r2scan_ev": -5.82, "correction_included_in_hse06_ev": 0.51, "bonds_of_the_added_Ca": "O at 2.16, O at 2.17, O at 2.18, O at 2.29, La at 3.25 Å", "unpaired_electrons_tried_in_either_method": [0], "starts": {"HSE06": 1, "r²SCAN": 7}, "largest_force_ev_per_angstrom": 0.033, "relaxed_positions_of_atoms_that_moved_over_0.15_angstrom": {"La1": [8.19, 1.18, 2.42], "La3": [0.1, 2.4, 2.29], "La4": [4.12, 11.49, 10.74], "La8": [6.87, 6.92, 11.35], "La11": [9.88, 6.77, 8.48], "La19": [2.96, 5.11, 3.38], "La23": [0.99, 9.91, 11.23], "La24": [10.09, 4.8, 3.83], "La26": [10.44, 2.87, 8.27], "La29": [7.59, 10.59, 11.63], "La31": [6.77, 9.04, 8.3], "La37": [7.56, 6.22, 6.01], "La41": [11.71, 7.09, 1.4], "La42": [0.86, 6.04, 10.22], "O43": [9.97, 8.88, 0.81], "O44": [1.05, 7.64, 12.01], "O45": [11.59, 8.43, 9.25], "O49": [0.53, 9.52, 2.55], "O50": [10.03, 6.06, 6.07], "O63": [8.34, 8.64, 10.21], "O64": [5.11, 2.79, 0.29], "O65": [6.68, 4.55, 11.18], "O66": [5.92, 10.39, 9.99], "O68": [11.53, 5.0, 8.39], "O70": [7.91, 10.57, 2.38], "O72": [0.27, 4.09, 4.67], "O73": [11.83, 1.68, 9.6], "O74": [8.04, 6.14, 0.92], "O75": [1.78, 6.78, 2.44], "O81": [10.54, 6.13, 11.02], "O84": [7.78, 6.07, 8.61], "O89": [2.01, 1.18, 0.97], "O90": [5.75, -0.27, 0.18], "O93": [7.44, 8.09, 4.5], "O94": [12.01, 11.65, 0.29], "O95": [8.66, 11.82, 9.83], "O99": [6.52, 8.8, 0.54], "O100": [10.25, 7.2, 3.26], "O102": [2.51, 2.86, 3.27], "O105": [8.97, 8.62, 7.15], "Ca106": [10.29, 8.28, 11.13]}}, {"charge": "+1", "unpaired_electrons": 1, "carriers": "on or beside the defect", "formation_energy_in_r2scan_ev": -2.43, "correction_included_in_hse06_ev": 0.21, "bonds_of_the_added_Ca": "O at 2.17, O at 2.20, O at 2.21, O at 2.36, La at 3.26 Å", "atoms_with_most_spin": [{"atom": "Ca106", "spin": 0.24}, {"atom": "La29", "spin": 0.12, "from_the_added_atom_angstrom": 3.5, "bonds": "O at 2.37, O at 2.42, O at 2.48, O at 2.54, O at 2.55, O at 2.67, O at 3.12 Å"}, {"atom": "La23", "spin": 0.1, "from_the_added_atom_angstrom": 3.3, "bonds": "O at 2.30, O at 2.39, O at 2.43, O at 2.45, O at 2.50, O at 2.81, Ca at 3.26 Å"}], "other_minima": [{"uncorrected_energy_over_this_in_hse06_ev": -0.28, "unpaired_electrons": 1, "carriers": "some trapped elsewhere in the film"}], "unpaired_electrons_tried_in_either_method": [1], "starts": {"HSE06": 3, "r²SCAN": 13}, "largest_force_ev_per_angstrom": 0.02, "relaxed_positions_of_atoms_that_moved_over_0.15_angstrom": {"La1": [8.2, 1.18, 2.43], "La3": [0.1, 2.38, 2.28], "La4": [4.08, 11.44, 10.74], "La8": [6.8, 6.94, 11.39], "La9": [8.14, 8.05, 2.25], "La11": [9.89, 6.76, 8.52], "La19": [2.98, 5.12, 3.4], "La24": [10.09, 4.77, 3.87], "La26": [10.44, 2.9, 8.26], "La29": [7.61, 10.6, 11.6], "La31": [6.77, 9.04, 8.3], "La37": [7.56, 6.2, 6.04], "La41": [11.7, 7.03, 1.42], "La42": [0.86, 6.07, 10.25], "O43": [9.98, 8.7, 0.95], "O44": [1.06, 7.65, 12.05], "O45": [11.58, 8.44, 9.29], "O49": [0.55, 9.56, 2.51], "O50": [10.03, 6.04, 6.1], "O53": [0.43, 0.45, 3.73], "O57": [3.41, 6.56, 5.11], "O63": [8.26, 8.56, 10.21], "O65": [6.66, 4.58, 11.19], "O66": [5.89, 10.34, 9.99], "O68": [11.55, 5.02, 8.4], "O70": [7.93, 10.56, 2.33], "O72": [0.27, 4.09, 4.7], "O74": [8.02, 6.13, 0.94], "O75": [1.78, 6.78, 2.47], "O81": [10.58, 6.09, 11.05], "O84": [7.82, 6.01, 8.54], "O89": [2.03, 1.21, 0.98], "O90": [5.71, -0.28, 0.18], "O95": [8.6, 11.87, 9.79], "O100": [10.26, 7.13, 3.33], "O102": [2.52, 2.88, 3.28], "O105": [9.0, 8.61, 7.19], "Ca106": [10.2, 8.27, 11.2]}}, {"charge": "0", "unpaired_electrons": 2, "carriers": "some trapped elsewhere in the film", "lowest_of_the_charges_tried_at_fermi_levels": "above 4.02 eV", "formation_energy_in_r2scan_ev": 0.84, "bonds_of_the_added_Ca": "O at 2.17, O at 2.20, O at 2.21, O at 2.35, La at 3.29 Å", "atoms_with_most_spin": [{"atom": "Ca106", "spin": 0.24}, {"atom": "La18", "spin": 0.18, "from_the_added_atom_angstrom": 8.0, "bonds": "O at 2.32, O at 2.34, O at 2.44, O at 2.47, O at 2.57, O at 2.59 Å"}, {"atom": "La19", "spin": 0.17, "from_the_added_atom_angstrom": 7.3, "bonds": "O at 2.27, O at 2.30, O at 2.31, O at 2.32 Å"}, {"atom": "La29", "spin": 0.12, "from_the_added_atom_angstrom": 3.5, "bonds": "O at 2.37, O at 2.42, O at 2.48, O at 2.53, O at 2.53, O at 2.71, O at 3.11 Å"}], "other_minima": [{"uncorrected_energy_over_this_in_hse06_ev": 0.04, "unpaired_electrons": 0}], "unpaired_electrons_tried_in_either_method": [0, 2], "starts": {"HSE06": 3, "r²SCAN": 21}, "largest_force_ev_per_angstrom": 0.025, "relaxed_positions_of_atoms_that_moved_over_0.15_angstrom": {"La1": [8.23, 1.21, 2.42], "La3": [0.14, 2.41, 2.29], "La4": [4.09, 11.44, 10.73], "La8": [6.78, 6.93, 11.41], "La9": [8.12, 8.05, 2.27], "La11": [9.88, 6.75, 8.48], "La19": [3.15, 5.18, 3.41], "La24": [10.12, 4.77, 3.87], "La26": [10.46, 2.9, 8.25], "La29": [7.61, 10.6, 11.59], "La31": [6.78, 9.01, 8.28], "La32": [4.09, 1.7, 2.08], "La35": [1.8, 11.59, 2.04], "La37": [7.5, 6.14, 5.97], "La41": [11.74, 7.04, 1.44], "La42": [0.84, 6.06, 10.23], "O43": [9.96, 8.67, 0.94], "O44": [1.06, 7.63, 12.04], "O45": [11.58, 8.45, 9.31], "O46": [8.97, 2.73, 10.27], "O47": [5.6, 7.47, 6.98], "O49": [0.54, 9.52, 2.47], "O50": [9.98, 6.07, 6.08], "O53": [0.49, 0.45, 3.76], "O57": [3.13, 6.62, 5.2], "O63": [8.22, 8.54, 10.25], "O64": [5.09, 2.77, 0.29], "O65": [6.65, 4.57, 11.18], "O66": [5.91, 10.37, 9.95], "O68": [11.56, 5.03, 8.35], "O70": [7.92, 10.55, 2.31], "O72": [0.24, 4.04, 4.77], "O74": [8.0, 6.12, 0.97], "O75": [1.81, 6.76, 2.48], "O77": [7.81, 4.6, 4.17], "O81": [10.55, 6.07, 11.0], "O84": [7.79, 6.02, 8.49], "O89": [2.02, 1.22, 1.02], "O90": [5.71, -0.3, 0.16], "O92": [4.4, 5.5, 1.48], "O95": [8.62, 11.86, 9.79], "O98": [10.11, 2.19, 3.35], "O100": [10.27, 7.13, 3.32], "O102": [2.56, 2.95, 3.3], "O104": [11.71, 1.61, 6.7], "O105": [9.01, 8.65, 7.25], "Ca106": [10.18, 8.24, 11.19]}}]}